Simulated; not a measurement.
{"step": "MoO2Cl2* + H* → MoO2Cl* + HCl*", "covered_by": "H*, 20 in the cell, or 14.8 a nm²", "face": "Mo₃Si(110)", "about": "Part of a network of reactions for the thermal atomic layer deposition of Mo3Si on itself. The slab was cut from the crystal at rev-vdW-DF2's lattice (a = 4.891 Å), and is 6.7 Å thick, with its lowest 44% of atoms held and Si outermost. In rev-vdW-DF2 it had the lowest surface energy of 15 endings of 5 low-index faces that aren't polar, each in its smallest cell, at chemical potentials midway between those of the film's equilibria with its two neighbouring solids. In rev-vdW-DF2's tests of this slab with Cl, CO and an adatom, a finer k-mesh than the energies' moved an energy of adsorption by up to 0.008 eV (0.5%), a wider cell (where the site was the same) by 0.005 eV (0.3%), and more held layers by 0.05 eV (3.1%), where the percentages are of those energies' mean size.", "method": "Plane-wave PAW DFT in our DFT code. rev-vdW-DF2 made the structures and vibrations, from starts that learned potentials proposed, and r²SCAN+rVV10, optB88-vdW and RPBE are single points on those structures. optB88-vdW is close kin to rev-vdW-DF2, so their agreement shows little. RPBE has no dispersion, so it binds large fragments too weakly, to the slab and to each other. A star marks what is adsorbed. Energies are electronic, with no zero-point energy unless they say so. PET-MAD ran with D3 dispersion. The slab is Mo48Si24, with its lowest 32 atoms held, in a cell of 1.35 nm² by 22.5 Å, with a dipole correction. Its k-mesh is 2×2 shifted for structures and 3×3 shifted for energies, which are extrapolated from a Gaussian smearing of 0.2 eV. Each energy had a search for lower electronic states. rev-vdW-DF2's also tested for a magnet, and the other methods have spin only where it found one. In a bond or a structure the slab's atoms are marked (s) and the layer's (l), and z is from the slab's highest atom under the layer alone. Atoms count as bonded within 1.22 times the sum of their covalent radii plus 0.1 Å, and hollows of different stacking aren't told apart. Wavenumbers are with the slab held still, so by the reduced mass the stretch of a bond to one of its atoms is too low, by up to about half where that atom is much the lighter. The layer is held still too, so the stretch of a heavy atom's bond to one of its light atoms can be several times too low. The layer's copies are spectators, and whatever the equation names is added to them. Every structure has that same count, which stay whole on the slab but are arranged anew, and its energy is taken against the layer alone, as its own search arranged it, which needn't be the lowest way. What is added can squeeze the spectators into the rest of a small cell, which can cost more than on a wide face at this coverage. Only a metal atom that is added, bare or in a complex, may bond to spectators, and not if one of its ligands is their like. Any other bond to one counts as another species, and so as another step. Whether such a layer would form, or last at a process's temperature, isn't tested here. Each reactant and product is at its lowest found, in a cell of its own with the whole layer. But MoO2Cl2* was sought by landing the free molecule, so a lower form may lie behind a barrier. A path may pass through such a form, and the values still count from the given one.", "the_layer_alone_in_rev-vdW-DF2": {"copies_by_their_bonds": {"H to 1 Mo": 8, "H to 3 Mo": 7, "H to 1 Si": 4, "H to 1 Mo and 1 Si": 1}}, "search": "The learned potential PET-MAD began 18 scans and 40 guesses with the bonds half made, tried tops in 64 further arrangements of the spectators, and refined the lowest. DFT tried 2 of its lowest paths, and a lower one may exist. Moves between sites, of the spectators too, are taken to be faster than the step.", "known_errors": ["Against 15 barriers of small molecules on Ru, Rh, Ir and NiAl, derived from measurements (three are those of functionals that match molecular beams, one of them RPBE), the mean absolute error was 0.41 eV (46% of the mean size) in rev-vdW-DF2, 0.50 (55%) in r²SCAN+rVV10, 0.35 (39%) in optB88-vdW and 0.16 (18%) in RPBE. On average rev-vdW-DF2 put the 7 from the gas 0.56 eV (77%) too low, the 5 splittings on the surface 0.29 eV (31%) too low and the 3 recombinations 0.28 eV (22%) too high. In rev-vdW-DF2, 29 differences between them of over 0.2 eV (0.87 on average) were 58% off, and 86% had the right sign. So rev-vdW-DF2 missed our pass mark (0.2 eV and 25%, with differences under 50% off and 85% right in sign). RPBE met it. Trends between faces are barely tested. No measured case had a halogen, a precursor or a large ligand, or was on Mo or a silicide.", "In all 26 whole reactions that were checked against tabulated enthalpies (of metal halides, carbonyls and RuO₄), all four methods put the way from the gaseous precursor to the film too far uphill, by a mean 1.6 to 1.9 eV a molecule (47% to 57% of the mean size). Their spread doesn't show this error, and how it's shared among the steps is unknown.", "That check is of clean faces. Among spectators only two values were checked, water's binding among O on Ru and CO's barrier to burning among O on Rh (with 0.44 of a layer, against the measured 0.5), and the mean absolute error was 0.18 eV (20% of the mean size) in rev-vdW-DF2, 0.33 (37%) in r²SCAN+rVV10, 0.18 (21%) in optB88-vdW and 0.27 (30%) in RPBE. These are too few for a pass.", "A lower arrangement may exist. A fragment that is no step's reactant has seldom had such a start.", "Of 161 random states and tops on covered faces, a search twice as long from another seed found one lower by over 0.1 eV for 29 (18%), by 1.12 eV at most, and only a higher one for 25. It found one for 1 of the 2 that had none.", "In 14 random cases with no spin in the narrower cells, VASP's r²SCAN+rVV10 gave the saddles' heights over their two ends within 0.008 eV of this program's on average (1.0% of their mean size), and 0.04 eV at worst."], "outcome": "The top is a saddle that was converged on DFT's forces, with a negative curvature along its mode. DFT relaxations from its two sides gave the structures before and after it. Those could stop at 0.05 eV/Å, so either may be a shelf and no true minimum.", "top_above_the_reactants_eV": {"covered": {"rev-vdW-DF2": 1.03, "r²SCAN+rVV10": 1.07, "optB88-vdW": 1.1, "RPBE": 0.76, "range": "0.34 eV, 34% of their mean size (0.07 eV without RPBE)"}, "clean": {"rev-vdW-DF2": 1.17, "r²SCAN+rVV10": 1.18, "optB88-vdW": 1.18, "RPBE": 0.72}}, "rise_of_the_top_from_the_clean_face_eV": {"rev-vdW-DF2": 0.36, "r²SCAN+rVV10": -0.01, "optB88-vdW": 0.48, "RPBE": 0.37, "range": "0.49 eV, 161% of their mean size (0.49 eV without RPBE)", "signs": "too near zero to tell"}, "rates": {"about": "By transition-state theory, at kT/h over the highest in free energy of the top and the two sides, with no tunnelling, diffusion or count of equivalent paths. Where two fragments meet, a constant is per site, and is to be multiplied by both coverages. The adsorbate's atoms vibrate harmonically on a rigid slab, with imaginary modes and those under 50 cm⁻¹ raised to that, which understates the entropy of what is loosely bound. They leave out the layer's own vibrations and the entropy of its arrangements. The products apart have no energy here, so no rise to them is counted.", "°C": [200, 300, 400], "forward": {"rev-vdW-DF2_zero_point_change_to_the_top_eV": -0.13, "rev-vdW-DF2_prefactor_over_the_top_at_300_°C_per_s": "4.2e+13", "log10_rate_constant_per_s": {"rev-vdW-DF2": [3.9, 5.7, 6.9], "r²SCAN+rVV10": [3.5, 5.4, 6.7], "optB88-vdW": [3.2, 5.1, 6.4], "RPBE": [6.8, 8.1, 9.0], "range": [3.6, 3.0, 2.6], "range_without_RPBE": [0.7, 0.6, 0.5]}}}, "in_rev-vdW-DF2": {"apart": {"MoO2Cl2*": "Mo to 3 Mo and 1 Si; Cl to 1 Mo; O to 1 Mo and 1 Si (×2)", "H*": "H to 1 Si"}, "along_the_path": {"before": {"eV_against_the_top_on_the_structures_mesh": -0.64, "parting_Mo1–Cl3_Å": 2.83, "forming_Cl3–H6_Å": 2.57, "bonded": "Mo to 3 Mo and 2 Si; Cl to 1 Mo; O to 1 Si; O to 1 Mo and 1 Si; H to 2 Mo and 1 Si"}, "top": {"eV_against_the_top_on_the_structures_mesh": 0.0, "parting_Mo1–Cl3_Å": 3.72, "forming_Cl3–H6_Å": 1.55, "bonded": "Mo to 3 Mo and 2 Si; Cl to 1 Mo; O to 1 Si; O to 1 Mo and 1 Si; H to 1 Mo"}, "after": {"eV_against_the_top_on_the_structures_mesh": -0.4, "parting_Mo1–Cl3_Å": 3.78, "forming_Cl3–H6_Å": 1.36, "bonded": "Mo to 3 Mo and 2 Si; Cl to 1 Mo; O to 1 Si; O to 1 Mo and 1 Si"}}, "at_the_top": {"bonds_to_the_slab_Å": {"Mo1–Si(s)": [2.47, 2.74], "Mo1–Mo(s)": [2.69, 2.88, 3.06], "Cl3–Mo(s)": [2.73], "O4–Si(s)": [1.71], "O5–Si(s)": [1.68], "O5–Mo(s)": [2.29], "H6–Mo(s)": [2.06]}, "own_bonds_Å": {"Mo1–Cl2": 2.35, "Mo1–O4": 1.89, "Mo1–O5": 2.01, "Cl3–H6": 1.55}, "bader_charge_e": -2.14, "bader_charges_e": {"Mo1": 1.3, "Cl2": -0.52, "Cl3": -0.4, "O4": -1.26, "O5": -1.33, "H6": 0.07}, "work_function_eV": {"the_layer_alone": 5.22, "with_it": 5.37}, "wavenumbers_cm-1": "624i 53 83 91 114 145 156 164 184 225 251 282 341 456 525 634 647 1018", "to_the_nearest_spectators_Å": ["O4–H(l) 2.26", "O5–H(l) 2.65", "O5–H(l) 2.80"], "structure_Å": "Mo1 0.00 0.00 0.83; Cl2 1.50 0.16 2.62; Cl3 -0.05 3.56 1.90; O4 -1.75 0.49 1.35; O5 0.41 -1.97 0.89; H6 1.08 3.66 0.85; Mo(s) -0.59 0.96 -1.82; Mo(s) 1.42 -0.44 -1.85; Mo(s) -0.93 -1.79 -0.95; Si(s) 1.47 1.68 -0.23; Si(s) -2.58 0.05 -0.09; Mo(s) -0.13 3.70 -0.82; Si(s) 1.33 -2.81 -0.23; H(l) -3.89 0.93 0.75; H(l) 2.39 -3.72 0.77; H(l) -0.01 -4.74 0.85"}}, "doubts": ["Some of these results are doubtful; see the notes after them."], "notes_on_the_results": {"doubts": ["In rev-vdW-DF2 4 of 6 starts of MoO2Cl2* didn't stay as they were. The lowest of those bonded to a spectator, or changed or pushed off one, 0.68 eV below the given state, which may be short-lived.", "On PET-MAD 12 of 112 starts of MoO2Cl2* on the clean face broke up, so it may split as it lands. Its state is only the lowest that stayed whole."]}, "run_times": ["a search for a fragment's layers with the learned potential PET-MAD (104 atoms): 1,509 s on 16 vCPUs (AMD EPYC).", "anneals by molecular dynamics, and relaxations with a learned potential, and not DFT (92 atoms): 93 s on one shared H100.", "relaxations with a learned potential, and not DFT (92 atoms): 1 s on one shared H100.", "rev-vdW-DF2 relaxation of a slab in our DFT code, 5 runs (92 atoms): 101 to 196 s each on 16 vCPUs (AMD EPYC, Intel Xeon).", "rev-vdW-DF2 single point on a slab in our DFT code, with a search for lower electronic states, 3 runs (92 to 98 atoms): 21 to 368 s each on 16 vCPUs (AMD EPYC).", "a search for a fragment's poses with the learned potential PET-MAD (77 atoms): 791 s on 16 vCPUs (AMD EPYC).", "a search for a step's saddles with the learned potential PET-MAD, 2 runs (78 to 98 atoms): 1,967 to 2,819 s each on 16 vCPUs (AMD EPYC, Intel Xeon).", "a search for a fragment's poses among spectators with the learned potential PET-MAD (97 atoms): 874 s on 16 vCPUs (Intel Xeon).", "rev-vdW-DF2 search for a saddle and its ends in our DFT code, with the learned potential PET-MAD choosing the steps (98 atoms): 2,432 s on 16 vCPUs (Intel Xeon).", "r²SCAN+rVV10 single point on a slab in our DFT code, with a search for lower electronic states, 2 runs (92 to 98 atoms): 191 to 239 s each on 16 vCPUs (AMD EPYC, Intel Xeon).", "optB88-vdW single point on a slab in our DFT code, with a search for lower electronic states, 2 runs (92 to 98 atoms): 77 to 97 s each on 16 vCPUs (AMD EPYC, Intel Xeon).", "RPBE single point on a slab in our DFT code, with a search for lower electronic states, 2 runs (92 to 98 atoms): 54 to 111 s each on 16 vCPUs (AMD EPYC, Intel Xeon).", "rev-vdW-DF2 force constants of an adsorbate by finite differences in our DFT code (98 atoms): 2,554 s on 16 vCPUs (Intel Xeon)."]}